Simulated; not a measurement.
{"subject": "a clean grain boundary", "material": "Nb (bcc)", "boundary": "Σ57 (558)[1-10] symmetric tilt boundary", "method": "Plane-wave PAW DFT in our DFT code, at 0 K, without vibrations or spin–orbit coupling. The cell is a periodic bicrystal of 86 atoms, with two equivalent boundaries about 13 Å apart. r²SCAN relaxed its atoms (to 0.01 eV/Å, from a shaken start in place of the program's test for saddles) and its third vector, with the other two held at r²SCAN's bulk lattice. The boundary's energy is the bicrystal's excess over the perfect crystal, on the same k-points in the plane. The work of separation is the energy to part one boundary into two faces in the same repeat, so it has no plastic work and no larger reconstruction. The faces are as the cut leaves them, and may keep part of the boundary. r²SCAN relaxed the faces on a coarser mesh, and their energy is on the bicrystal's. The values in PBEsol and RPBE are single points on r²SCAN's structures, scaled evenly to each method's own bulk volume. The bicrystal's mesh has 54 k-points, a Gaussian smearing of 0.15 eV is extrapolated to none, and the smooth cutoff's middle is 450 eV in r²SCAN, 450 eV in PBEsol and 450 eV in RPBE. The search for lower electronic states was on for these energies.", "search": "Potentials only proposed the structures. 3,032 trials, many with annealing, varied the grains' slide and the boundary's number of atoms, in repeats of up to 2 coincidence cells. Most ran on the learned potential NEP89, and the learned potential PET-MAD ranked the best. The first two searches, which were independent, ended on the same energy. r²SCAN relaxed 4 candidates, and this is the lowest that ended soundly, or the simplest within 0.003 J/m² plus 0.7% of it. The cut is the weakest that the potential found among 80 flat and wavy ones, with the two weakest compared in r²SCAN.", "lab_check": "This sort missed its lab check, of clean boundaries in metals. The median of three of our higher-energy boundaries stood for a polycrystal. The energies were measured hot, and ours are at 0 K. Works of separation are unchecked.", "our_tests": "These are of samples from all our crystals. Of 62 boundaries searched again, about three times as long and from other seeds, 4 fell by 3 to 5% in energy and no other by over 1%. In 30, grains 1.7 times as thick changed the energy by 1.3% on average (at most 6.5%), and the excess volume by 0.03 Å (10% of its mean). Relaxing 13 again, with no symmetry and the program's own tolerances and test for saddles, left 12 within 0.5%, while one grain of the other transformed. On six, VASP's r²SCAN was within 3% of our DFT code's in the work of separation, and in the energy within 4%, or 0.003 J/m² for a twin of 0.02.", "doubts": ["Some of these results are doubtful; see the notes after them."], "geometry": {"relation": "The upper grain is the lower one turned by 180° about the boundary's normal.", "disorientation_deg": 61.1, "lower_grain's_directions": {"x": "[1-10]", "y": "[44-5]"}, "r²SCAN_lattice_constants_A": [3.303, 3.303, 3.303], "in_series": ["symmetric tilt about [1-10], at 83.0° (the tilt angle, which is 0° on (001))"]}, "boundary_energy_J_m2": {"r²SCAN": 0.798, "PBEsol": 0.872, "RPBE": 0.783}, "work_of_separation_J_m2": {"r²SCAN": 4.28, "PBEsol": 4.46, "RPBE": 3.67}, "agreement": "The methods agree on the sign of the boundary's energy, and span 11% of r²SCAN's value. The methods agree on the sign of the work of separation, and span 18% of r²SCAN's value.", "r²SCAN_plain_faces": {"about": "r²SCAN relaxed the perfect crystal's slab, 14 Å thick or more and in its smallest repeat, at the flat cut on this plane that the potential found weakest. Where the grains' planes differ, it's the mean of their two slabs. The work to those faces is the work of that cleaving less the boundary's energy.", "work_of_cleaving_the_perfect_crystal_J_m2": 5.1, "work_of_separation_to_those_faces_J_m2": 4.3}, "r²SCAN_form": {"about": "A bond joins atoms within 3.99 Å. An atom is disturbed if its nearest shells, of twelve or more atoms, lie, as a root mean square, over a tenth of the shortest bond from their places in either grain. A hole's radius is the distance from its middle to the nearest nucleus. Counts are for one boundary.", "excess_volume_A3_per_A2": 0.06, "repeat_in_coincidence_cells": 1, "repeat's_area_A2": 58.3, "the_boundary's_plane_is": "no mirror or glide plane", "disturbed_atoms_per_nm2": 24.0, "net_bonds_missing_per_nm2": 0.0, "bonds_cut_in_separation_per_nm2": 61.8, "shortest_distances_A": {"bicrystal": {"Nb–Nb": 2.51}, "bulk": {"Nb–Nb": 2.86}}, "roomiest_hole's_radius_A": {"bicrystal": 2.12, "bulk": 1.85}}, "r²SCAN_sites": {"about": "The 12 most disturbed of the boundary's unlike sites, and then the bulk's.", "columns": ["element", "height_over_the_boundary_A", "in_each_repeat", "bonds", "shortest_bond_A", "mean_bond_A", "voronoi_volume_A3", "bader_charge_e"], "rows": [["Nb", -0.01, 1, 13, 2.51, 3.06, 17.4, -0.19], ["Nb", 0.55, 1, 15, 2.7, 3.2, 19.9, 0.05], ["Nb", -2.39, 1, 12, 2.51, 2.93, 16.9, -0.21], ["Nb", 0.24, 1, 14, 2.68, 3.09, 18.6, 0.0], ["Nb", 1.54, 1, 13, 2.64, 2.98, 17.5, -0.04], ["Nb", 1.67, 1, 14, 2.76, 3.07, 18.3, 0.01], ["Nb", 1.6, 1, 14, 2.76, 3.05, 18.1, 0.03], ["Nb", -1.38, 1, 14, 2.7, 3.12, 19.5, 0.07], ["Nb", 0.22, 1, 14, 2.68, 3.05, 17.9, 0.0], ["Nb", 1.75, 1, 15, 2.81, 3.15, 19.3, 0.15], ["Nb", -1.06, 1, 14, 2.64, 3.06, 18.1, 0.0], ["Nb", 0.22, 1, 14, 2.72, 3.04, 17.7, 0.04], ["Nb", "bulk", null, 14, 2.86, 3.05, 18.0, 0.0]]}, "r²SCAN_other_forms": [{"repeat_in_coincidence_cells": 2, "boundary_energy_J_m2": 0.86, "excess_volume_A3_per_A2": 0.06}, {"repeat_in_coincidence_cells": 2, "boundary_energy_J_m2": 0.873, "excess_volume_A3_per_A2": 0.08}], "r²SCAN_structure": {"about": "The relaxed bicrystal, in Cartesian Å. One boundary lies at z = 13.36, and the other at about 0.", "cell": [[4.672, 0.0, 0.0], [2.336, 12.47, 0.0], [0.0, 0.0, 26.726]], "atoms": ["Nb 2.34 11.06 0.22", "Nb 4.67 1.34 0.22", "Nb 4.67 4.03 0.24", "Nb 4.67 6.71 0.55", "Nb 4.67 9.54 1.54", "Nb 4.67 12.39 1.60", "Nb 2.34 2.68 1.67", "Nb 2.34 5.49 1.75", "Nb 2.34 8.33 2.58", "Nb 2.34 11.29 2.93", "Nb 4.67 1.69 3.04", "Nb 4.67 4.46 3.15", "Nb 4.67 7.17 3.61", "Nb 4.67 10.12 4.13", "Nb 2.34 0.61 4.32", "Nb 2.34 3.43 4.48", "Nb 2.34 6.13 4.83", "Nb 2.34 8.94 5.30", "Nb 2.34 11.89 5.55", "Nb 4.67 2.35 5.75", "Nb 4.67 5.14 6.08", "Nb 4.67 7.85 6.50", "Nb 4.67 10.70 6.77", "Nb 2.34 1.18 7.00", "Nb 2.34 4.09 7.33", "Nb 2.34 6.82 7.78", "Nb 2.34 9.59 8.03", "Nb 2.34 12.46 8.23", "Nb 4.67 2.94 8.44", "Nb 4.67 5.82 9.05", "Nb 4.67 8.52 9.38", "Nb 4.67 11.32 9.47", "Nb 2.34 1.77 9.66", "Nb 2.34 4.80 10.26", "Nb 2.34 7.52 10.70", "Nb 2.34 10.26 10.80", "Nb 4.67 0.59 10.91", "Nb 4.67 3.43 10.97", "Nb 4.67 6.57 11.98", "Nb 4.67 9.29 12.17", "Nb 4.67 12.03 12.19", "Nb 2.34 2.46 12.31", "Nb 4.67 4.24 13.35", "Nb 4.67 1.41 13.58", "Nb 2.34 11.13 13.59", "Nb 2.34 8.44 13.60", "Nb 2.34 5.76 13.91", "Nb 2.34 2.93 14.90", "Nb 2.34 0.08 14.97", "Nb 4.67 9.79 15.03", "Nb 4.67 6.98 15.11", "Nb 4.67 4.14 15.94", "Nb 4.67 1.18 16.29", "Nb 2.34 10.78 16.41", "Nb 2.34 8.01 16.52", "Nb 2.34 5.30 16.97", "Nb 2.34 2.35 17.49", "Nb 4.67 11.86 17.68", "Nb 4.67 9.04 17.84", "Nb 4.67 6.34 18.19", "Nb 4.67 3.53 18.66", "Nb 4.67 0.58 18.92", "Nb 2.34 10.12 19.11", "Nb 2.34 7.33 19.44", "Nb 2.34 4.62 19.86", "Nb 2.34 1.77 20.13", "Nb 4.67 11.29 20.36", "Nb 4.67 8.38 20.69", "Nb 4.67 5.65 21.15", "Nb 4.67 2.88 21.39", "Nb 4.67 0.01 21.59", "Nb 2.34 9.53 21.80", "Nb 2.34 6.65 22.41", "Nb 2.34 3.95 22.74", "Nb 2.34 1.15 22.83", "Nb 4.67 10.70 23.03", "Nb 4.67 7.67 23.62", "Nb 4.67 4.95 24.07", "Nb 4.67 2.21 24.16", "Nb 2.34 11.88 24.27", "Nb 2.34 9.04 24.34", "Nb 2.34 5.90 25.35", "Nb 2.34 3.18 25.53", "Nb 2.34 0.44 25.55", "Nb 4.67 10.01 25.67", "Nb 2.34 8.23 26.71"]}, "notes_on_the_results": {"doubts": ["The grains are distorted even in their middles (an atom's neighbours lie up to 0.13 Å from their places), so the two boundaries interact. ", "Its other forms may differ from it only in their grains' thickness.", "In r²SCAN the cleaved cell is spin-polarised."]}, "run_times": ["search for the boundary's low forms, on the learned potential NEP89 (in LAMMPS) and the learned potential PET-MAD, 2 runs: 899 to 939 s each on 16 vCPUs (AMD EPYC).", "r²SCAN relaxation of the bulk, in our DFT code (1 atoms): 16 s on 16 vCPUs (AMD EPYC).", "r²SCAN relaxation of one form of the boundary, with single points of it and of the perfect crystal, in our DFT code (86 atoms): 408 s on 16 vCPUs (Intel Xeon).", "r²SCAN relaxation of one form of the boundary, with single points of it and of the perfect crystal, in our DFT code, 3 runs (162 to 174 atoms): 586 to 1,248 s each on 32 vCPUs (AMD EPYC, Intel Xeon).", "r²SCAN single points of the bicrystal and the perfect crystal, in our DFT code, 3 runs (86 to 174 atoms): 68 to 144 s each on one H100.", "search for the weakest cut, on the learned potential PET-MAD (86 atoms): 85 s on 16 vCPUs (AMD EPYC).", "r²SCAN relaxation and single point of the cleaved cell, in our DFT code, 3 runs (46 to 86 atoms): 65 to 173 s each on one H100.", "PBEsol relaxation of the bulk, in our DFT code (1 atoms): 12 s on 16 vCPUs (AMD EPYC).", "PBEsol single points of the bicrystal and the perfect crystal, in our DFT code (86 atoms): 34 s on one H100.", "PBEsol single point of the cleaved cell, in our DFT code (86 atoms): 24 s on one H100.", "RPBE relaxation of the bulk, in our DFT code (1 atoms): 12 s on 16 vCPUs (AMD EPYC).", "RPBE single points of the bicrystal and the perfect crystal, in our DFT code (86 atoms): 40 s on one H100.", "RPBE single point of the cleaved cell, in our DFT code (86 atoms): 33 s on one H100.", "search for the perfect crystal's weakest flat cut, on the learned potential PET-MAD (46 atoms): 29 s on 8 vCPUs (AMD EPYC)."]}